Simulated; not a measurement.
{"formula": "Rb2CoCl4", "space_group": "Pnma", "property": "relaxed structure and formation energy", "method": {"name": "r²SCAN+U+rVV10 (U = 2.3 eV on Co)", "program": "dft", "known_error": "On oxides and halides with a U in our tests, it missed measured formation enthalpies by 0.03 eV per atom and volumes by 2% on average. Its competing phases and elements may have used one too. Put on one zero, their energies agreed within 0.13 meV per atom in nine of ten, but about one magnetic run in fifty ended in another state."}, "notes": ["The hull is built from a list of measured and predicted phases of these elements, in the same method. Most of those were relaxed by a learned potential and then loosely by DFT, which in a few left the potential's cell as it was.", "The energies of the metals with a U, and of O₂, F₂ and Cl₂, each have a shift that is fitted to measured formation enthalpies.", "A label such as Rb1 counts that element's sites, in the structure's order.", "The formation energy is relative to bcc Rb, Co's fitted energy and Cl₂'s fitted energy.", "In our tests on five chlorides and bromides, the gap in r²SCAN with a U was up to 1.5 eV too narrow.", "r²SCAN+U+rVV10 can choose the wrong magnetic order, or give one to a crystal that really has none."], "caution": "Some of these results are doubtful; see the notes after them.", "values": {"formation_energy_eV_per_atom": -1.768, "energy_above_hull_meV_per_atom": 1, "band_gap_eV": 3.54, "gap_is_direct": false, "least_direct_gap_eV": 3.59, "density_g_per_cm3": 3.01, "volume_Å3_per_atom": 29.3, "magnetic_order": "ferrimagnetic", "kind_of_order_is_decided_in_this_method": false, "net_moment_μB_per_formula_unit": 1.5, "dimensions_of_bonding": 3, "is_polar": false, "nearest_neighbours_Å": {"Co–Cl": 2.26, "Rb–Cl": 3.26}, "neighbours": {"Rb1": "9 Cl at 3.26 to 3.71 Å", "Rb2": "8 Cl at 3.27 to 3.66 Å [3 more Cl at 4.14 to 4.25 Å]", "Co": "4 Cl (3 at 2.26 and 1 at 2.27 Å) [CoCl₄ tetrahedron, angles 105 to 117°]", "Cl1": "1 Co at 2.27 Å and 5 Rb at 3.26 to 3.66 Å", "Cl2": "1 Co at 2.26 Å and 4 Rb (1 at 3.27, 1 at 3.32 and 2 at 3.71 Å)", "Cl3": "1 Co at 2.26 Å and 4 Rb at 3.30 to 3.50 Å"}, "shortest_distances_of_other_pairs_Å": {"Rb–Co": 3.72}, "lowest_mixture_of_other_formulas": [{"formula": "Rb3CoCl5", "space_group": "I4/mcm", "share_of_atoms": 0.643, "formation_energy_eV_per_atom": -1.879, "structure_is_from": "the Materials Project"}, {"formula": "RbCoCl3", "space_group": "P6_3/mmc", "share_of_atoms": 0.357, "formation_energy_eV_per_atom": -1.568, "structure_is_from": "the Materials Project"}], "energy_above_that_mixture_meV_per_atom": 1}, "measured": ["Measured at an unlisted temperature: a = 9.272 Å, b = 7.283 Å and c = 12.723 Å (Amit et al., Israel Journal of Chemistry 10, 715, 1972; COD 1531070). The relaxed volume is 4.5% smaller. In the measured cell, the relaxed fractional coordinates put every atom within 0.24 Å of its measured place. One Co atom's 4 nearest Cl in the measured crystal lie at a mean of 2.16 Å, and in the relaxed one the same atoms lie at a mean of 2.26 Å. Either the calculation or the measurement may be at fault, since published coordinates are often much less sure than the cell.", "Measured: volume 30.68 Å³/atom (diffraction)."], "structure": {"cell": {"a": 9.249, "b": 7.089, "c": 12.511}, "sites": [["Rb", "4c", 0.019, 0.25, 0.1742], ["Rb", "4c", 0.3724, 0.25, 0.9132], ["Co", "4c", 0.2747, 0.25, 0.5755], ["Cl", "4c", 0.1839, 0.25, 0.4068], ["Cl", "4c", 0.5186, 0.25, 0.5914], ["Cl", "8d", 0.1767, -0.0064, 0.6539]], "relaxed_in": "r²SCAN+U+rVV10 (U = 2.3 eV on Co)", "before_relaxation": {"source": "a measured one from the Crystallography Open Database", "space_group": "Pnma", "cell": {"a": 9.272, "b": 7.283, "c": 12.723}, "sites": [["Rb", "4c", 0.019, 0.25, 0.181], ["Rb", "4c", 0.365, 0.25, 0.905], ["Co", "4c", 0.272, 0.25, 0.573], ["Cl", "4c", 0.192, 0.25, 0.419], ["Cl", "4c", 0.494, 0.25, 0.595], ["Cl", "8d", 0.182, 0.007, 0.659]]}}, "notes_on_the_results": {"notes": ["DFT reaches this structure both by itself and after a learned potential has taken the relaxation's first steps. No distortion of lower symmetry was looked for, except any that an order of spins or orbitals brings, so the crystal may be unstable against one.", "An atom of Co has a shortest bond of 2.26 Å, against 2.08 in the starting structure.", "Another structure of this formula, one built by analogy with a form of Rb₂CoI₄, in space group P2_1/m, lies 3 meV per atom above the crystal, which counts as a tie, and has nearly the same volume.", "The magnetic order is undecided, since the lowest states are too close to rank with confidence.", "The gap depends on the order: in r²SCAN+U+rVV10 and on the same k-points, another state, with opposed spins and no net moment, has a gap that is 0.07 eV wider.", "Occupations of the d shells' natural orbitals, out of 1 for each spin, with U = 2.3 eV on Co: Co, majority 1.00 × 4, 0.99 and minority 0.99 × 2, 0.12 × 2, 0.11.", "The electrons with a U may settle in several states, and this is the lowest that a search found in this cell.", "The band gap is indirect, from the zone-boundary point k = (0, 0.5, 0) to Γ. Both edges of the gap belong to the minority spin. The least direct gap within one spin lies at Γ. Here k is in the reciprocal axes of the conventional cell."]}, "run_times": {"relaxation_and_ground_state": ["The learned potential PET-OMat, first guess at the structure, which DFT may not use (28 atoms): 9 s on 4 vCPUs (AMD EPYC).", "r²SCAN+U+rVV10 single point, 22 runs (spin-polarised): from 10 s (28 atoms, 12 k-points, light settings) to 66 s (56 atoms, 24 k-points) on 16 vCPUs (AMD EPYC), summing to 8.5 min.", "r²SCAN+U+rVV10 single point (28 atoms, 12 k-points, light settings): 20 s on 4 vCPUs (AMD EPYC).", "r²SCAN+U+rVV10 search for the lowest filling of the orbitals, 3 runs (28 atoms, 4 k-points, spin-polarised, light settings): 71 s to 4.7 min each on 4 vCPUs (AMD EPYC), summing to 9.9 min.", "r²SCAN+U+rVV10 relaxation, 2 runs (28 atoms, spin-polarised): 22 s (8 k-points, 4 steps) and 29 s (12 k-points, 5 steps) on 16 vCPUs (AMD EPYC).", "r²SCAN+U+rVV10 single point with band energies, 3 runs (28 atoms, 48 k-points, spin-polarised): from 83 s (bands at 25 k-points) to 2.3 min (bands at 60 k-points) on 16 vCPUs (AMD EPYC), summing to 5.2 min.", "Together these used 4.6 vCPU-hours."]}}